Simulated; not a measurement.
{"formula": "AuGa2", "space_group": "Fm-3m", "property": "the elastic constants, and the bulk, shear and Young's moduli", "method": {"name": "small strains, starting from the crystal as relaxed in MS2", "program": "VASP 6.6.1", "run_in": "MS2", "as_run": ["VASP strained the relaxed crystal, in MS2."], "in_general": "The cell is strained slightly along each independent direction, its atoms are relaxed, and the elastic constants are read from the stresses, in the ground state's own method and magnetic order. The moduli are Hill's means for a dense polycrystal at 0 K. They say how a perfect crystal gives at first, and nothing of when it yields or breaks. Our DFT code, VASP or ABINIT gives the forces and stresses, and our own scripts fit the constants to them. Outside our DFT code they also relax the atoms, and they correct VASP's stress for its cutoff."}, "notes": ["VASP strained the relaxed crystal, in MS2."], "structure": {"cell": {"a": 6.069}, "sites": [["Au", "4a", 0, 0, 0], ["Ga", "8c", 0.25, 0.25, 0.25]], "relaxed_in": "MS2", "starting_structure": "a measured one from the Crystallography Open Database"}, "values": {"bulk_modulus_in_GPa": 89, "shear_modulus_in_GPa": 20, "Young's_modulus_in_GPa": 56}, "notes_on_the_results": {"notes": ["Elastic constants in GPa (atoms relaxed under strains of about 2%): C₁₁ = 107, C₁₂ = 80.6, C₄₄ = 26.6.", "A polycrystal, by Hill's mean: bulk modulus 89.4 GPa, shear modulus 20.1 GPa, Young's modulus 56.0 GPa, Poisson's ratio 0.40."]}, "run_times": {"this_calculation": ["The learned potential PET-OMat, finite-difference Hessian to precondition DFT's relaxation, 2 runs (3 atoms): 8 to 9 s each on 4 vCPUs (AMD EPYC).", "VASP, MS2 relaxation in a fixed cell for the elastic constants, 2 runs (3 atoms, 17×17×17 k-mesh, 3 steps): 15 to 16 min each on 16 vCPUs (AMD EPYC).", "Together these used 8.3 vCPU-hours."]}}